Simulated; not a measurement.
{"molecule": "LaCl3(NHMe2)", "what": "The cross section and rate for the ionisation of trichloro(dimethylamine)lanthanum by electrons, with its polarisability, in the gas", "formula": "C2H7Cl3LaN", "ligands": {"NHMe2": "dimethylamine"}, "about": "Each species is calculated as one molecule in vacuum, in its lowest form found. Molecules are chosen to fill series, and some have never been made.", "series": ["The ions of MCl3(NHMe2), in the gas", "The ions of LaCl3L (L neutral), in the gas"], "method": {"structure": "The lowest form found of the neutral, a singlet, from starts that the learned potential OrbMol-v2 proposed. It was relaxed in ωB97X-D3(BJ), in PySCF.", "cross_section": "The binary-encounter-Bethe (BEB) model of Kim and Rudd (Phys. Rev. A 50, 3954), a formula with no fitted constant, on the binding and kinetic energies of Hartree–Fock orbitals from PySCF 2.15.1. Those are in def2-TZVP. The level with the largest share (95%) of the orbital that ωB97X-D3(BJ)'s ion lacks is moved to ωB97M-V's vertical ionisation energy, as is any that lies above that, and the others keep Hartree–Fock's energies, which are often too deep. The rates depend strongly on those levels, so they're rougher than the peak. It's the total over all the ions that a collision gives, but leaves out excitation followed by autoionisation. Orbitals of like energies are listed together. Atoms beyond Ne have that basis uncontracted, and SBKJC core potentials, after Huo and Kim (Chem. Phys. Lett. 319, 576). Ionisation from those cores is left out.", "on_G₀W₀'s_levels": "The same sum, on ωB97X-D3(BJ)'s orbitals in that basis, with their binding energies from PySCF's G₀W₀ (density-fitted, by analytic continuation), and with no level moved. Each estimates a band of the photoelectron spectrum, without spin–orbit coupling, though beyond about 20 eV a real band often breaks up into satellites. Levels that DFT puts deeper than 40 eV only keep DFT's energies, and are marked so. A level's make-up is Löwdin's, in the free atoms' orbitals.", "dipole_and_polarisability": "ωB97M-V without its VV10 term, in PySCF, with all electrons in x2c-TZVPPall and diffuse functions. The polarisability is the electronic part alone, from the dipole in small static fields."}, "checks_against_measurements": ["On 1 measured peak cross section of a transition metal's compound, BEB on Hartree–Fock's levels is off by 0.30 Å² (2.0%), but that is too few to judge. BEB on G₀W₀'s levels is off by 9.7%.", "The rates, and the cross sections away from the peak, aren't checked.", "On 23 measured first photoelectron bands of transition metals' compounds (mostly closed shells), G₀W₀ is off by a mean of 0.25 eV (2.6%) and at most 0.7 eV, which passes the limit of 5% that was set beforehand. Their deeper levels aren't checked.", "On 16 measured polarisabilities (of hydrides, halides, three metallocenes and OsO4), ωB97M-V is off by a mean of 0.31 Å³ (3.6%), which passes the limit of 6% that was set beforehand, as do its trends. It had no case like this one, so this counts as unchecked."], "vertical_ionisation_energy_eV": {"ωB97M-V": 10.72, "PBE0-D3(BJ)": 10.06, "r²SCAN-D4": 9.68, "B2GP-PLYP-D3(BJ)": 10.44, "CCSD(T)": 10.74}, "Hartree–Fock_orbitals_[binding_eV,kinetic_eV,electrons]": [[11.6, 23.3, 6, "moved to the ionisation energy"], [11.9, 22.0, 6], [12.4, 22.6, 4], [12.6, 27.6, 2], [13.0, 35.6, 2], [15.5, 32.8, 4], [16.2, 27.6, 2], [17.8, 34.9, 2], [18.4, 28.4, 2], [19.8, 32.2, 2], [24.9, 37.7, 2], [26.5, 21.3, 4], [27.3, 36.8, 2], [28.0, 14.9, 2], [28.7, 24.6, 2], [30.1, 17.7, 4], [34.8, 46.4, 2], [49.5, 17.0, 2], [307.4, 435.9, 4], [425.4, 601.9, 2]], "BEB_cross_section_Å²": {"12 eV": 0.558, "15 eV": 3.52, "20 eV": 8.5, "30 eV": 15.2, "50 eV": 20.9, "70 eV": 22.0, "100 eV": 21.2, "200 eV": 16.6, "500 eV": 9.59, "1000 eV": 5.77}, "its_peak": {"eV": 72, "Å²": 22.0}, "BEB_rate_coefficient_for_Maxwellian_electrons_m³_per_s": {"kT = 2 eV": {"value": 4.8e-16, "with_the_methods'_highest_and_lowest_ionisation_energies": [4.8e-16, 7.3e-16]}, "kT = 3 eV": {"value": 4.4e-15, "with_the_methods'_highest_and_lowest_ionisation_energies": [4.3e-15, 5.7e-15]}, "kT = 5 eV": {"value": 3e-14, "with_the_methods'_highest_and_lowest_ionisation_energies": [3e-14, 3.5e-14]}, "kT = 10 eV": {"value": 1.5e-13, "with_the_methods'_highest_and_lowest_ionisation_energies": [1.5e-13, 1.7e-13]}}, "on_G₀W₀'s_levels": {"G₀W₀_levels_[binding_eV,kinetic_eV,electrons,make-up]": [[10.9, 23.4, 8, "97% Cl 3p"], [11.2, 22.2, 4, "88% Cl 3p"], [11.6, 22.4, 2, "83% Cl 3p"], [11.6, 25.9, 2, "71% Cl 3p"], [11.7, 29.6, 2, "57% Cl 3p, 21% N 2p"], [11.9, 30.8, 2, "51% Cl 3p, 24% N 2p"], [14.7, 33.1, 4, "48% C 2p, 36% H 1s"], [15.4, 28.1, 2, "60% C 2p, 36% H 1s"], [16.7, 36.2, 2, "46% C 2p, 31% N 2p"], [17.1, 28.3, 2, "49% C 2p, 23% H 1s"], [18.4, 33.0, 2, "35% N 2p, 33% C 2p"], [22.5, 38.6, 2, "36% H 1s, 27% C 2s"], [22.8, 18.9, 4, "76% Cl 3s"], [23.3, 14.9, 2, "88% Cl 3s"], [24.4, 38.2, 2, "48% C 2s, 30% H 1s"], [26.3, 25.5, 2, "93% La 5p"], [26.7, 20.2, 4, "78% La 5p"], [30.1, 46.6, 2, "47% N 2s"], [44.6, 17.2, 2, "98% La 5s", "DFT's"], [281.4, 435.5, 4, "99% C 1s", "DFT's"], [394.2, 601.4, 2, "100% N 1s", "DFT's"]], "BEB_cross_section_Å²": {"12 eV": 0.871, "15 eV": 4.36, "20 eV": 9.9, "30 eV": 17.4, "50 eV": 23.4, "70 eV": 24.4, "100 eV": 23.4, "200 eV": 18.1, "500 eV": 10.4, "1000 eV": 6.24}, "its_peak": {"eV": 69, "Å²": 24.4}, "BEB_rate_coefficient_for_Maxwellian_electrons_m³_per_s": {"kT = 2 eV": 6.1e-16, "kT = 3 eV": 5.3e-15, "kT = 5 eV": 3.5e-14, "kT = 10 eV": 1.8e-13}, "agreement": "Its first level, at 10.84 eV, is 1% above ωB97M-V's vertical ionisation energy without its spin–orbit shift. Its peak is 11% above that on Hartree–Fock's levels, and its rate at kT = 3 eV is 22% above theirs."}, "in_ωB97M-V": {"dipole_moment_D": 4.44, "mean_polarisability_Å³": 18.1}, "atoms_in_ωB97X-D3(BJ)_Å": "La 0.000 0.000 0.000; Cl -1.440 -2.194 0.190; Cl -1.028 2.151 -1.100; Cl 2.344 0.136 1.178; C -0.039 -0.923 -3.206; N 1.047 -0.742 -2.223; C 1.806 -1.981 -1.970; H 0.339 -1.315 -4.165; H -0.541 0.041 -3.378; H -0.772 -1.636 -2.799; H 1.685 -0.027 -2.565; H 2.221 -2.405 -2.900; H 1.132 -2.725 -1.517; H 2.624 -1.771 -1.266", "run_times": ["ωB97X-D3(BJ) relaxations of a neutral species, with its vibrations, and its single points in four functionals and with spin–orbit coupling, and its ions at that structure, its Hartree–Fock orbitals and its dipole in small fields, in PySCF (14 atoms): 1,508 s on 8 vCPUs (AMD EPYC).", "ωB97X-D3(BJ) single points of a neutral and its cation, with the neutral's Hartree–Fock orbitals and G0W0 levels, in PySCF (14 atoms): 177 s on 8 vCPUs (Intel Xeon)."]}